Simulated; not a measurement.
{"formula": "Sc3ZrAl8", "space_group": "P3m1", "property": "plasma frequency and Fermi velocity", "method": {"name": "r²SCAN", "program": "The DFT code and BoltzTraP2 26.3.1", "known_error": "In our tests on 28 metals, its plasma frequencies missed the measured ones by 13% in the median and were mostly too high, most of all in the magnets Fe and FeSn, at 1.7 and 2.6 times the measured."}, "notes": ["BoltzTraP2 interpolated the bands from 806 irreducible k-points. The sums over the Fermi surface are at 300 K, without spin–orbit coupling. The plasma frequency is Drude's, unscreened. All electrons are taken to have one mean free path λ, which isn't calculated. Correlations that make electrons heavier are left out."], "structure": {"cell": {"a": 5.313, "c": 8.761}, "sites": [["Sc", "1a", 0, 0, 0], ["Sc", "1a", 0, 0, 0.3667], ["Sc", "1b", "1/3", "2/3", 0.5017], ["Zr", "1b", "1/3", "2/3", 0.8668], ["Al", "1c", "2/3", "1/3", 0.4336], ["Al", "1c", "2/3", "1/3", 0.9341], ["Al", "3d", 0.4958, 0.5042, 0.1818], ["Al", "3d", 0.8372, 0.1628, 0.6857]], "relaxed_in": "r²SCAN", "starting_structure": "a calculated one from the Alexandria database"}, "values": {"plasma_frequency_eV": 2.99, "rms_fermi_velocity_1e5_m_per_s": 3.39, "resistivity_times_mean_free_path_1e-16_ohm_m2": 20.3, "lowest_plasma_frequency_eV": 2.57, "highest_plasma_frequency_eV": 3.18, "resistivity_times_mean_free_path_along_best_axis_1e-16_ohm_m2": 17.3, "resistivity_times_mean_free_path_along_worst_axis_1e-16_ohm_m2": 31.0}, "ground_state": {"method": "r²SCAN", "program": "dft", "energy_above_hull_meV_per_atom": 10, "magnetic_order": "none"}, "notes_on_the_results": {"notes": ["The plasma frequency is 3.18 eV in the ab plane and 2.57 along c, with a root mean square of 2.99. On their own k-mesh, these sums have 0.53 states per eV and atom at the Fermi level.", "The resistivity times λ is 17.3 × 10⁻¹⁶ Ω m² in the ab plane and 31.0 along c, with a harmonic mean of 20.3.", "The remaining notes are on the crystal's structure and ground state.", "The crystal lies 10 meV per atom above another structure of this formula, one from Alexandria in space group R3m."]}, "run_times": {"this_property": ["r²SCAN single point with band energies, 7 runs (12 atoms, 243 k-points): from 8 s (bands at 54 k-points) to 21 s (bands at 806 k-points) on 16 vCPUs (AMD EPYC), summing to 98 s.", "BoltzTraP2, band interpolation and Boltzmann transport, 4 runs (12 atoms, 6 bands): from 4 s (54 irreducible k-points) to 8 s (806 irreducible k-points) on 4 vCPUs (AMD EPYC), summing to 20 s.", "Together these used 27 vCPU-minutes."]}}